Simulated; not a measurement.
{"formula": "Fe2PdCl8", "space_group": "C2/m", "property": "relaxed structure and formation energy", "method": {"name": "r²SCAN+U+rVV10 (U = 2.5 eV on Fe)", "program": "dft", "known_error": "On oxides and halides with a U in our tests, it missed measured formation enthalpies by 0.03 eV per atom and volumes by 2% on average. Its competing phases and elements may have used any of our builds. Put on one zero, their energies agreed within 0.13 meV per atom in nine of ten, but about one magnetic run in fifty ended in another state."}, "notes": ["A learned potential took the relaxation's first steps, and DFT finished it. No distortion of lower symmetry was looked for, except any that an order of spins or orbitals brings, so the crystal may be unstable against one.", "The hull is built from a list of measured and predicted phases of these elements, in the same method. Most of those were relaxed by a learned potential and then loosely by DFT, which in a few left the potential's cell as it was.", "The energies of the metals with a U, and of O₂, F₂ and Cl₂, each have a shift that is fitted to measured formation enthalpies.", "A label such as Cl1 counts that element's sites, in the structure's order.", "The formation energy is relative to Fe's fitted energy, fcc Pd (ferromagnetic in r²SCAN+rVV10, unlike the real metal; the moments lower that metal by about 10 meV per Pd atom) and Cl₂'s fitted energy.", "Our list of phases has no other structure of this formula, so none was compared.", "Its gap is called direct or indirect in the zone of the magnetic cell, which is twice as large as the crystal's primitive cell and folds its bands.", "In our tests on five chlorides and bromides, the gap in r²SCAN with a U was up to 1.5 eV too narrow.", "r²SCAN+U+rVV10 can choose the wrong magnetic order, or give one to a crystal that really has none."], "structure": {"cell": {"a": 11.827, "b": 7.208, "c": 6.75, "beta": 93.58}, "sites": [["Fe", "4i", 0.2084, 0, 0.3287], ["Pd", "2a", 0, 0, 0], ["Cl", "4i", 0.1594, 0, 0.6331], ["Cl", "4i", 0.3882, 0, 0.3084], ["Cl", "8j", 0.1171, 0.2282, 0.145]], "relaxed_in": "r²SCAN+U+rVV10 (U = 2.5 eV on Fe)", "before_relaxation": {"source": "a calculated one, made by putting other elements into a structure from the Materials Project or the Crystallography Open Database and relaxing it with the learned potential PET-OMat", "space_group": "C2/m", "cell": {"a": 12.498, "b": 8.127, "c": 7.171, "beta": 96.48}, "sites": [["Fe", "4i", 0.1998, 0, 0.328], ["Pd", "2a", 0, 0, 0], ["Cl", "4i", 0.1764, 0, 0.6213], ["Cl", "4i", 0.3654, 0, 0.2776], ["Cl", "8j", 0.1028, 0.2045, 0.1628]]}}, "values": {"formation_energy_eV_per_atom": -0.864, "energy_above_hull_meV_per_atom": 76, "band_gap_eV": 1.59, "gap_is_direct": true, "least_direct_gap_eV": 1.59, "density_g_per_cm3": 2.9, "volume_Å3_per_atom": 26.11, "magnetic_order": "antiferromagnetic", "kind_of_order_is_decided_in_this_method": true, "net_moment_μB_per_formula_unit": 0.0, "dimensions_of_bonding": 0, "is_polar": false, "nearest_neighbours_Å": {"Fe–Cl": 2.14, "Pd–Cl": 2.33}, "neighbours": {"Fe": "4 Cl (1 at 2.14, 1 at 2.17 and 2 at 2.29 Å) [FeCl₄ tetrahedron, angles 92 to 114°]", "Pd": "6 Cl (4 at 2.33 and 2 at 3.20 Å) and 2 Fe at 3.21 Å [PdCl₄ square]", "Cl1": "1 Fe at 2.17 Å and 1 Pd at 3.20 Å (Fe–Cl–Pd 160°)", "Cl2": "1 Fe at 2.14 Å", "Cl3": "1 Fe at 2.29 Å and 1 Pd at 2.33 Å (Fe–Cl–Pd 88°)"}, "lowest_mixture_of_other_formulas": [{"formula": "FeCl3", "space_group": "R-3", "share_of_atoms": 0.727, "formation_energy_eV_per_atom": -1.054, "structure_is_from": "the Materials Project"}, {"formula": "PdCl2", "space_group": "P2_1/c", "share_of_atoms": 0.273, "formation_energy_eV_per_atom": -0.637, "structure_is_from": "the Materials Project"}], "energy_above_that_mixture_meV_per_atom": 76}, "notes_on_the_results": {"notes": ["Through its 4 Cl, Fe shares an edge with 1 Pd, and a corner with 1 Pd. Through its 6 Cl, Pd shares edges with 2 Fe, and corners with 2 Fe.", "The strongest bonds, judged by their lengths, form separate Fe₂PdCl₈ groups, and the shortest contact between those is Pd–Cl at 3.20 Å.", "Occupations of the d shells' natural orbitals, out of 1 for each spin, with U = 2.5 eV on Fe: Fe, majority 1.00 × 3, 0.99 × 2 and minority 0.28, 0.24, 0.23, 0.15, 0.10."]}, "run_times": {"relaxation_and_ground_state": ["r²SCAN+U+rVV10 single point, 11 runs: from 14 s (11 atoms, 24 k-points, light settings) to 30 s (11 atoms, 30 k-points, spin-polarised) on 4 vCPUs (Intel Xeon), summing to 3.6 min.", "r²SCAN+U+rVV10 single point, 15 runs (spin-polarised, light settings): from 7 s (11 atoms, 60 k-points) to 51 s (22 atoms, 18 k-points) on 16 vCPUs (Intel Xeon), summing to 4.3 min.", "r²SCAN+U+rVV10 relaxation, 4 runs (spin-polarised): from 7 s (11 atoms, 36 k-points, 2 steps) to 50 s (22 atoms, 72 k-points, 5 steps) on 16 vCPUs (Intel Xeon), summing to 1.8 min.", "r²SCAN+U+rVV10 single point with band energies, 2 runs (22 atoms, 72 k-points, spin-polarised): 40 s (bands at 47 k-points) and 41 s (bands at 74 k-points) on 16 vCPUs (Intel Xeon).", "Together these used 2.2 vCPU-hours."]}}